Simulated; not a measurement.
{"formula": "Tl2USnSe4", "space_group": "P2/m", "property": "refractive index and optical absorption", "method": {"name": "r²SCAN+rVV10 by independent particles, moved to HSE06's gap, without excitons, local fields, phonons or spin–orbit coupling", "program": "dft", "known_error": "We have no test on magnets, and in our tests on 54 other crystals with direct gaps over 1.2 eV, it missed the refractive index measured below the gap by 3% on average."}, "notes": ["Spin–orbit coupling, which is left out, splits a partly filled f shell, and may change the gap and this spectrum markedly.", "The onsets share the error of HSE06's gap. We have no test on such magnets, and in our tests on four magnetic dioxides of actinides HSE06 missed the measured gap by 0.3 eV on average.", "Coordinates of k are in the reciprocal axes of the conventional cell.", "The remaining notes are on the crystal's structure and ground state.", "A partly filled 5f shell has several states in r²SCAN, and a calculation can end in one that is up to 0.1 eV per atom above the lowest, with another gap and another ranking of the magnetic orders.", "The ground state's moments on uranium are the spins alone, without the orbital moments that spin–orbit coupling brings. The real moments on uranium, and their order, may be quite different, or they may vanish.", "r²SCAN puts the filled 5f levels of uranium too high and the empty ones too low, so the real gap may be much wider than r²SCAN's.", "r²SCAN+rVV10 can choose the wrong magnetic order, or give one to a crystal that really has none."], "caution": "Some of these results are doubtful; see the notes after them.", "values": {"refractive_index_at_long_wavelengths": 3.1, "electronic_permittivity": 9.64, "refractive_index_at_589_nm": 3.62, "refractive_index_at_589_nm_by_polarisation": {"at 3° from c": 3.39, "nearly perpendicular to the bc plane": 3.5, "along b": 3.95}, "birefringence_at_long_wavelengths": 0.118, "birefringence_at_589_nm": 0.557, "abbe_number": null, "onset_of_direct_absorption_at_1_per_μm_eV": 1.66, "onset_above_band_gap_eV": 0.59, "onset_of_direct_absorption_at_10_per_μm_eV": 2.25, "direct_absorption_at_589_nm_per_μm": 5.2, "efficiency_of_an_ideal_solar_cell_0.5_μm_thick_by_direct_absorption_percent": 17.8}, "structure": {"cell": {"a": 7.418, "b": 4.252, "c": 7.866, "beta": 107.58}, "sites": [["Tl", "1a", 0, 0, 0], ["Tl", "1e", 0.5, 0.5, 0], ["U", "1f", 0, 0.5, 0.5], ["Sn", "1g", 0.5, 0, 0.5], ["Se", "2m", 0.2255, 0, 0.7075], ["Se", "2n", 0.2455, 0.5, 0.2911]], "relaxed_in": "r²SCAN+rVV10", "starting_structure": "a calculated one from the Alexandria database"}, "ground_state": {"method": "r²SCAN+rVV10", "program": "dft", "energy_above_hull_meV_per_atom": 8, "magnetic_order": "ferromagnetic", "kind_of_order_is_decided_in_this_method": false}, "notes_on_the_results": {"notes": ["Every transition is moved up by 0.69 eV, which makes the least direct gap 1.26 eV, as in HSE06. The band gap in HSE06 is 1.07 eV, and without a phonon or the flip of a spin nothing is absorbed between the two.", "The transition across r²SCAN+rVV10's least direct gap, at the zone-boundary point k = (0, 0.5, 0), is forbidden or nearly so: its Kane energy 2|p|²/m is under 0.01 eV. The first transition at that point whose mean Kane energy is 1 eV or more lies 1.27 eV higher.", "Direct absorption that is under 1 per μm, but can still matter in a thick piece, begins at the least direct gap of 1.26 eV.", "The polarisations' onsets lie close together: their spread, from where one reaches 1 per μm to where all do, is 0.06 eV.", "Up to 8 eV, the mean ε₂, smoothed by 0.1 eV, has peaks of 3.9 at 2.3 eV and 17 at 4.4 eV.", "Light of 589 nm lies above the direct gap, so the index there is the real part of a complex one, which we haven't tested and which can change fast with the wavelength. The mean index rises by 0.0978 from 656 to 486 nm, for an Abbe number of 26.9, which doesn't count, since the crystal absorbs at or near those wavelengths.", "Sunlight (AM1.5G) offers 44.8 mA/cm² above the band gap of 1.07 eV, of which a film 500 nm thick on a mirror, with no reflection at its front, absorbs 25.2 by direct transitions. With only the radiative loss of a perfect absorber with that gap, a film's efficiency would be 17.8%. That is as uncertain as the absorption near the edge.", "The shift exceeds the gap that it corrects, so the strength of the absorption near the edge is uncertain. Where that absorption is strong, the index is uncertain too, even at long wavelengths. In a magnet one shift for all transitions is crude, and those within an ion's own shell, which colour many such crystals, are missing. With Tl and uranium, spin–orbit coupling could lower the edge by anything from almost nothing to about 1.2 eV, and no value from this spectrum is corrected for that. If p, d or f levels of Tl and uranium form a band edge, spin–orbit coupling mixes them, which can brighten a weak or forbidden transition, though not one that parity forbids. r²SCAN+rVV10 misplaces the f levels of uranium, so the transitions from or to them are unreliable.", "The remaining notes are on the crystal's structure and ground state.", "The magnetic order is undecided, since the states that were compared may fill their orbitals differently."]}, "run_times": {"this_property": ["HSE06 single point with band energies, 2 runs (8 atoms, 45 k-points, bands at 9 k-points, spin-polarised): 4.5 to 25 min each on 16 vCPUs (Intel Xeon).", "PBEsol+U single point, 2 runs (8 atoms, 12 k-points, spin-polarised): 7 to 35 s each on 4 vCPUs (Intel Xeon).", "PBEsol+U search for the lowest filling of the orbitals (8 atoms, 12 k-points, spin-polarised, light settings): 1.8 min on 4 vCPUs (Intel Xeon).", "r²SCAN+rVV10 single point with independent-particle optics, 2 runs (8 atoms, 168 k-points, spin-polarised): 96 s (1 k-point for the optics, 26 empty bands) and 9.4 min (55 empty bands, k·p interpolation between the k-points) on 16 vCPUs (Intel Xeon).", "Together these used 11 vCPU-hours."]}}